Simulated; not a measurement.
{"film": "W", "face": "W(110)", "precursor": "WOCl4", "co_reactants": ["B2H6"], "about": "A calculated cycle of thermal atomic layer deposition (ALD), in growth on one face of the film itself, so it says nothing of nucleation on another material. Its values are calculated, and use a measurement only where they say so. The precursor and the process may never have been tried, and volatility wasn't calculated. * marks an adsorbed species, (g) a gas and (s) a solid. Formulas show which atoms are joined, and no multiple bonds.", "caveat": "In rev-vdW-DF2's tests of this slab with Cl, CO and an adatom, a finer k-mesh than the energies' moved an energy of adsorption by up to 0.04 eV (2.1%), a wider cell (where the site was the same) by 0.010 eV (0.5%), and more held layers by 0.02 eV (0.8%), where the percentages are of those energies' mean size.", "series": ["Thermal ALD on W(110) with B2H6, in which the metal's precursor changes", "Thermal ALD on W(110) from WOCl4, in which the co-reactant changes", "Thermal ALD from WOCl4 and B2H6, in which the film or its face changes"], "conditions": "WOCl4 at 10 Pa for 2 s, then B2H6 at 100 Pa for 10 s, each followed by 5 s in vacuum. Single BH3 units are in equilibrium with larger molecules, which are taken to land as such units with no barrier.", "method": {"slab": "The slab was cut from the crystal at rev-vdW-DF2's lattice (a = 3.172 Å), and is 6.7 Å thick, with its lowest 50% of atoms held.", "dft": "Plane-wave PAW DFT in our DFT code. Each adsorbed fragment and each step was calculated alone on a slab about 11 to 14 Å wide. Learned potentials proposed poses and paths, and rev-vdW-DF2 gave the structures and the adsorbates' harmonic vibrations. r²SCAN+rVV10, optB88-vdW and RPBE are single points on those. optB88-vdW is close kin to rev-vdW-DF2, so their agreement shows little. RPBE has no dispersion, and can leave a molecule unbound on those structures, which acts as a false barrier to its landing, so its kinetics means little for bulky precursors.", "network": "The steps were listed by rule: the loss of each ligand, the scissions of small fragments, chosen transfers of H and of ligands, and the ways to volatile products. A step outside that list may be faster. A metal complex or silane that any of our cycles doses is taken only in the pose in which it lands, even where a step makes it on the face. Some have a form that is lower by 0.2 to about 2 eV, so such a step can be far too slow.", "rates": "Harmonic transition-state theory, on the adsorbates' own modes less a saddle's lowest, with those under 50 cm⁻¹ raised to that, and ideal gases with their full entropy. There's no tunnelling, and equivalent paths count once. Diffusion and a molecule's landing in its adsorbed state are assumed to have no barrier. An atom joins or leaves a solid, with no barrier, as a bare adatom. On a flat face a lone one usually lies well above the solid, so the last ligand may leave more easily at a real step or island. A metal atom can also do so with one of the face's O, as at a kink, and in a further run with one halogen. Either can give etching, which may or may not be real. Where DFT's layers of a compound film's own elements, or of Al or Zn, gather into islands, atoms also pass straight between those and the solids, which can speed etching as well as growth, though a step's values are a lone adatom's. Other atoms first have to leave theirs.", "simulation": "Our own mean-field rate equations, with 15 sites a nm² and nothing fitted to measurements, ran from the clean face for up to 100 cycles. Residues can go on building up for thousands, so even a growth that isn't marked as still changing may later fall, or stop. By-products never return, one with a metal, Si or B but no C or H leaves no faster than its vapour pressure in that functional allows (where it isn't also a reactant, and the calculated solids and 100 Pa of O2 can make it up; RPBE's is often many powers of ten above the others', and can give false etching), and the face keeps its structure. In a cycle, residues stay on top and block the face, and a solid that their chemical potentials favour is only noted. The precursor was also run by itself, on the steps that all its cycles on this face share, and once more with its metal's carbides, nitrides, oxides and phosphides free to grow and one atomic layer of the film within reach. Any carbon of its own can also become graphite, with no barrier, in a third such run, and in no other. In those three its own O, and its N except on a nitride, are crowded as its other fragments are. No other solid has a surface of its own, so the model can miss the growth of an oxide that ends a real window. The cycles ended sooner only where they repeated exactly, or were very slow to integrate. Any others are marked as still changing if their deposit varied by over 5% plus 0.005 atoms a nm² in the last 30, unless they swing. A swing's mean can depend on the time steps. Si or B that nothing takes up stays adsorbed, so its dose limits itself by assumption. Bare foreign adatoms that are under 1e-20 a site name no solid, unless the face also holds islands of them, or bare carbon chains.", "crowding": "A fragment's binding weakens as in DFT's layers of it, or of one with the same two or more atoms other than H, and steeply beyond the densest, which a small cell can make too sharp for a large ligand. Any other, and NH3, is raised by the layer's spreading pressure times its van der Waals footprint, and if it's volatile by at most its binding. Any attraction in DFT's layers is left out, unless single atoms gather into islands. A gas with a calculated vapour pressure counts as volatile above 1e-4 Pa, a sharp switch that can itself start or stop the growth. Only this cycle's own layers lend their curves, so another cycle on this face may crowd the same fragment differently. A molecule that may lie on top of the layer takes almost no room, so one that evaporates slowly can pile up past a layer. A metal complex's saddle is raised as its reactants are, and any other by the mean of its two sides. There are no hydrogen bonds between unlike species, so NH3 and H2O are hindered too much. In 5678 of our rev-vdW-DF2 calculations of a fragment or a saddle in a layer of another, made after this rule was chosen, the mean rise was 0.52 eV, and 0.80 eV by this rule, whose mean error was 0.50 eV (77% of the rises' mean size). 40% of those layers were of O, CO, Cl or F, and 75% on pure metals. A full layer can jam, since a step's products need their whole size in it, which can give a false lack of growth. Growth can be very sensitive to those sizes: making one residue 7% smaller cut one cycle's a hundredfold, and giving fragments that differ only in H their own sizes, in place of one, moved some onsets by over 200 K, in several functionals alike. The model also assumes that H crowds only H, that bare metal atoms crowd only each other, that a co-reactant's own O, N, halogen, Si, B, Al or Zn species crowd only each other (but for O beside a halide or oxide precursor), and that all the rest crowd each other. In DFT's layers those groups do crowd each other. The assumption stands in for a real layer's defects and for reactions on top of it, so the groups' amounts can add up to more than a real face holds. One further run has a single group. B with one or two H or halogens and no layer of its own is assumed to be crowded as B is, since by its footprint a full layer of B could never leave."}, "checks_against_measurements": ["This model missed our pass mark against published processes (70% of each outcome right, and temperatures within 50 K, better than guessing their median and 75% in order). So did an earlier version, whose cases guided its changes. It ran at its own doses, on flat faces, and is fitted to no case, but wasn't built blind to any. Growth counted, self-limited or not, at any temperature that the paper tried, unless one foreign solid stayed favoured. The figures are rev-vdW-DF2's. Its new cases are too few for a pass. Of 6 processes that grew the metal, it grew it in 3, but all of those are just old cases with one more dose. In 6 that grew an oxide or a nitride, it grew no metal, but nothing else either. For 7 precursors, its temperatures of decomposition were a mean 219 K from the published ones (42% of the absolute temperature; +162 K with its sign), or 120 K (23%; +40 K) if their carbon can become graphite, against 85 K for guessing their median. Many of the published ones are only upper bounds, and one is disputed. On the old cases, which are no test of the changes, it grew the metal in 19 of the 24 that did (RPBE in 4, and rev-vdW-DF2 in 2 if every adsorbate crowds every other), and wrongly in 3 of the 11 that didn't. It was off by 78 K (16%; +58 K) in 18 lowest reported temperatures of growth, against 47 K for guessing, and by 267 K (50%; +255 K) in 8 of decomposition, or 126 K (24%; +37 K) with graphite, against 86 K. Temperatures outside 50 to 650 °C count as those ends, and without graphite 9 of the 15 precursors didn't decompose below 650 °C. Most of the processes that grew the metal burn the ligands of Ru, Rh or Ir, and none confirms the model's growth from a chloride, or of a silicide or an aluminide.", "The model also missed our pass mark on published processes for Co, Cu, Ni, Pt, W and four nitrides, with no silicide or aluminide among them. They were listed beforehand, but the model was then changed after runs on closely related cycles, and a few weren't calculated. In rev-vdW-DF2 it grew the metal in 13 of 15 that did (7 if every adsorbate crowds every other, and 4 in RPBE), though two of those were only a Cu precursor's own decomposition. The count stayed at 13 until more of nitrogen's steps were added, which made it 14, but that came after these results had been seen, so the gain is no test. It grew the metal in just 2 of 12 more that had been set aside as poorer tests. It grew a conducting nitride in 2 of 10 that did, and only from 450 °C. Of 28 that gave an oxide, another nitride or nothing, it wrongly grew the conductor in 11 (4 with that crowding), and nothing in 14. With O₂ or O₃ as the only co-reactant, all 12 processes of Co, Cu, Ni and W really gave oxides, but it gave the metal in 7. It was off by a mean 122 K (23% of the absolute temperature; +89 K with its sign) in 11 lowest reported temperatures of growth, most of all on the nitrides, against 79 K for guessing their median. In 11 temperatures of decomposition, many only bounds and none on Cu or Ni, it was off by 264 K (51%; +264 K), or 135 K (26%; +84 K) with graphite, against 66 K. Those figures count as 650 °C the 2 that didn't grow below that, and the 7 that didn't decompose (1 with graphite).", "Against the tabulated enthalpies of 26 whole reactions of 12 precursors (halides, carbonyls and RuO₄), for each molecule of precursor, the mean absolute error was 1.57 eV (47% of the mean size) in rev-vdW-DF2, 1.59 (47%) in r²SCAN+rVV10, 1.94 (57%) in optB88-vdW and 1.76 (52%) in RPBE. Every one was too far uphill in every method, so the methods' spread doesn't show this error. VASP repeated three of them in all but RPBE, and was a further 0.05 to 0.36 eV uphill (2% to 13% of the error). In rev-vdW-DF2, 93 differences between them of over 0.3 eV (5.1 on average) were 15% off, and 95% had the right sign. So rev-vdW-DF2 missed our pass mark (0.5 eV and 15%). For 3 that burn two precursors' ligands, the mean absolute error was 5.53 eV (8.9% of the mean size) in rev-vdW-DF2, 4.46 (7.1%) in r²SCAN+rVV10, 5.67 (9.1%) in optB88-vdW and 4.88 (7.8%) in RPBE. So rev-vdW-DF2 missed our pass mark (the same).", "Against 15 barriers of small molecules on Ru, Rh, Ir and NiAl, derived from measurements (three are those of functionals that match molecular beams, one of them RPBE), the mean absolute error was 0.41 eV (46% of the mean size) in rev-vdW-DF2, 0.50 (55%) in r²SCAN+rVV10, 0.35 (39%) in optB88-vdW and 0.16 (18%) in RPBE. On average rev-vdW-DF2 put the 7 from the gas 0.56 eV (77%) too low, the 5 splittings on the surface 0.29 eV (31%) too low and the 3 recombinations 0.28 eV (22%) too high. In rev-vdW-DF2, 29 differences between them of over 0.2 eV (0.87 on average) were 58% off, and 86% had the right sign. So rev-vdW-DF2 missed our pass mark (0.2 eV and 25%, with differences under 50% off and 85% right in sign). RPBE met it. Trends between faces are barely tested. No measured case had a halogen, a precursor or a large ligand, or was on Mo or a silicide.", "Against 9 binding energies of H, O and small molecules on Ru, Rh and Ir, derived from measurements, the mean absolute error was 0.33 eV (29% of the mean size) in rev-vdW-DF2, 0.49 (43%) in r²SCAN+rVV10, 0.33 (29%) in optB88-vdW and 0.29 (25%) in RPBE. In rev-vdW-DF2, all of them were too strong. RPBE's error is mostly that of NH₃ and two alkanes, which it binds too weakly or not at all. In rev-vdW-DF2, 7 differences between them of over 0.2 eV (0.61 on average) were 25% off, and 100% had the right sign. So rev-vdW-DF2 missed our pass mark (0.2 eV and 25%, with differences under 50% off and 85% right in sign). Trends between faces are barely tested. No measured case had a halogen, a precursor or a large ligand, or was on Mo or a compound."], "this_network": {"fragments": 39, "steps": {"with a saddle": 49, "with no saddle on their lowest proposed path": 3, "with an estimated top": 6, "dropped, since a fragment of theirs falls apart by itself": 1}, "layers": 6}, "how_steps_are_given": "Each functional's list is the reaction energy and the barrier (electronic, in eV), and log10 of the rate constant per second at 200, 300 and 400 °C. All are for the bare face, and count from reactants that lie apart, so crowding changes them. A rate is the constant times each reactant's coverage, and a landing's is for one site at its dose's pressure. The bonds and the prefactor are rev-vdW-DF2's, and the prefactor goes with the electronic barrier at 300 °C. The lists of fastest steps rank only scissions, chosen transfers and desorption, and not additions or most other reverse steps, which may be faster.", "cycle": {"simulation": "rev-vdW-DF2's at 275 °C", "outcome": "self-limited growth", "its last cycle's balance for each W atom, to two figures, without traces but with side reactions, which an endless supply of gas can make huge": "6 WOCl4(g) + 1.4 B2H6(g) + 0.53 BH3(g) → W(s) + 1.1 WCl4(g) + 1.9 WOCl3(g) + 2 WO2Cl2(g) + 3.2 BCl3(g) + 0.11 BHCl2(g) + 5 H2(g)", "doubt": "For its gases to leave at 275 °C, the model's crowding has to weaken their binding: WO2Cl2's by at least 2.0 eV, WOCl3's by at least 2.8 eV and WCl4's by at least 3.2 eV. On a real face they may stay, or react in another way.", "route": "One closed route along that cycle's net flows, for one unit of W. Others run beside it, so its net reaction needn't be the balance.", "net": {"reaction": "2 WOCl4(g) + B2H6(g) → W(s) + WO2Cl2(g) + 2 BCl3(g) + 3 H2(g)", "electronic energy, and free energy at 200, 300 and 400 °C with each gas at 1 bar, in eV": {"rev-vdW-DF2": [-0.91, -3.06, -3.42, -3.79], "r²SCAN+rVV10": [-0.8, -2.95, -3.31, -3.68], "optB88-vdW": [-0.64, -2.79, -3.15, -3.52], "RPBE": [-0.88, -3.03, -3.4, -3.76]}, "agreement": "The functionals agree on the sign at 300 °C, where they differ by up to 0.27 eV, or 8% of its mean size.", "by_other_methods": {"about": "Enthalpy at 298 K, partly from measurement. The gases and the solid's free atoms are in each method, in Gaussians, with rev-vdW-DF2's vibrations. The atoms condense by their elements' measured enthalpies of sublimation (CRC Handbook, 2000), and a compound forms from its elements in rev-vdW-DF2. It has no spin–orbit coupling, whose lowering of a heavy atom would put deposition further downhill. No rate or simulation uses it. Against the tabulated enthalpies of 12 reductions of gaseous halides and oxides by H₂, the mean absolute error was 0.46 eV (20% of the mean size) in ωB97M-V, 0.55 (23%) in ωB97M(2) and 0.35 (15%) in CCSD(T). So ωB97M-V missed our pass mark (0.5 eV and 15%). On the 26 reactions by which the slabs' methods were checked, the mean absolute error was 0.72 eV (21% of the mean size) in ωB97M-V, 0.85 (25%) in ωB97M(2) and 0.32 (9.4%) in CCSD(T). On the 3 that burn ligands, the mean absolute error was 1.68 eV (2.7% of the mean size) in ωB97M-V, 1.68 (2.7%) in ωB97M(2) and 0.32 (2.1%) in CCSD(T) (on the 1 that gave a value). No scored case had Rh or Ir.", "enthalpy_at_25_°C_eV": {"CCSD(T)": -2.13, "ωB97M-V": -2.4, "ωB97M(2)": -1.64}}}, "doses": [{"dose": "WOCl4", "sum": "2 WOCl4(g) + 2 B* → W(s) + WO2Cl2(g) + 2 BCl3(g)", "steps": [{"step": "WOCl4(g) → WOCl4*", "times": "2", "rev-vdW-DF2": [-4.74, 0.0, 3.6, 3.6, 3.6], "r²SCAN+rVV10": [-5.32, 0.0, 3.6, 3.6, 3.6], "optB88-vdW": [-4.64, 0.0, 3.6, 3.6, 3.6], "RPBE": [-2.7, 0.0, 3.6, 3.6, 3.6]}, {"step": "WOCl4* → WCl4* + O*", "rev-vdW-DF2": [-1.08, 0.14, 11.2, 11.5, 11.7], "r²SCAN+rVV10": [-1.16, 0.22, 10.4, 10.8, 11.1], "optB88-vdW": [-1.04, 0.13, 11.3, 11.6, 11.7], "RPBE": [-0.92, 0.09, 11.7, 11.9, 12.0], "bonds_at_the_saddle": "W–O 2.40 Å", "log10_prefactor": 12.7}, {"step": "WOCl4* → WOCl3* + Cl*, with no saddle by assumption", "note": "Many starts of WOCl4* fell apart as they relaxed on the learned potential PET-MAD, so the simulation lets it split and rejoin with no saddle, beside any path that has one. DFT didn't test that.", "reaction_energy_eV": {"rev-vdW-DF2": -1.22, "r²SCAN+rVV10": -1.28, "optB88-vdW": -1.22, "RPBE": -1.4}}, {"step": "WCl4* → WCl3* + Cl*", "note": "In DFT further bonds parted beyond its top.", "rev-vdW-DF2": [-0.52, 0.02, 12.6, 12.6, 12.6], "r²SCAN+rVV10": [-0.58, 0.0, 12.8, 12.8, 12.8], "optB88-vdW": [-0.53, 0.03, 12.5, 12.5, 12.6], "RPBE": [-0.84, 0.07, 12.1, 12.2, 12.3], "bonds_at_the_saddle": "W–Cl 2.79 Å", "log10_prefactor": 12.8}, {"step": "WOCl3* → WOCl2* + Cl*", "note": "In DFT further bonds parted beyond its top.", "rev-vdW-DF2": [-0.37, 0.21, 10.4, 10.8, 11.1], "r²SCAN+rVV10": [-0.51, 0.18, 10.7, 11.1, 11.3], "optB88-vdW": [-0.3, 0.27, 9.8, 10.3, 10.6], "RPBE": [-0.32, 0.49, 7.4, 8.3, 9.0], "bonds_at_the_saddle": "W–Cl 2.77 Å", "log10_prefactor": 12.7}, {"step": "WCl3* → WCl2* + Cl*", "rev-vdW-DF2": [-0.89, 0.41, 8.5, 9.3, 9.8], "r²SCAN+rVV10": [-1.0, 0.43, 8.3, 9.1, 9.6], "optB88-vdW": [-0.84, 0.41, 8.5, 9.3, 9.8], "RPBE": [-0.68, 0.56, 6.9, 7.9, 8.6], "bonds_at_the_saddle": "W–Cl 2.46 Å", "log10_prefactor": 12.8}, {"step": "WOCl2* → WOCl* + Cl*", "rev-vdW-DF2": [-0.9, 0.23, 10.2, 10.6, 10.9], "r²SCAN+rVV10": [-0.91, 0.25, 9.9, 10.4, 10.7], "optB88-vdW": [-0.86, 0.23, 10.2, 10.6, 10.9], "RPBE": [-0.73, 0.24, 10.1, 10.5, 10.8], "bonds_at_the_saddle": "W–Cl 2.79 Å", "log10_prefactor": 12.6}, {"step": "WCl2* → WCl* + Cl*", "rev-vdW-DF2": [0.08, 0.74, 5.3, 6.7, 7.7], "r²SCAN+rVV10": [-0.05, 0.8, 4.7, 6.2, 7.3], "optB88-vdW": [0.09, 0.75, 5.3, 6.7, 7.7], "RPBE": [-0.1, 0.79, 4.8, 6.3, 7.3], "bonds_at_the_saddle": "W–Cl 3.09 Å", "log10_prefactor": 13.2}, {"step": "WOCl* + O* → WO2Cl*", "rev-vdW-DF2": [0.89, 1.05, 2.3, 4.2, 5.6], "r²SCAN+rVV10": [0.94, 1.05, 2.3, 4.2, 5.6], "optB88-vdW": [0.87, 1.01, 2.7, 4.6, 5.9], "RPBE": [0.78, 0.88, 4.1, 5.7, 6.8], "bonds_at_the_saddle": "W–O 3.10 Å", "log10_prefactor": 13.4}, {"step": "WCl* → W* + Cl*", "rev-vdW-DF2": [-0.03, 0.47, 7.5, 8.4, 9.0], "r²SCAN+rVV10": [-0.03, 0.55, 6.6, 7.6, 8.3], "optB88-vdW": [0.03, 0.49, 7.3, 8.2, 8.8], "RPBE": [0.32, 0.77, 4.3, 5.7, 6.7], "bonds_at_the_saddle": "W–Cl 2.92 Å", "log10_prefactor": 12.5}, {"step": "WO2Cl* + Cl* → WO2Cl2*, with no saddle by assumption", "note": "Many starts of WO2Cl2* fell apart as they relaxed on the learned potential PET-MAD, so the simulation lets it split and rejoin with no saddle, beside any path that has one. DFT didn't test that.", "reaction_energy_eV": {"rev-vdW-DF2": 0.67, "r²SCAN+rVV10": 0.77, "optB88-vdW": 0.61, "RPBE": 0.78}}, {"step": "WO2Cl2* → WO2Cl2(g)", "rev-vdW-DF2": [4.09, 4.09, -25.0, -17.5, -12.3], "r²SCAN+rVV10": [4.62, 4.62, -30.6, -22.2, -16.3], "optB88-vdW": [4.08, 4.08, -24.8, -17.4, -12.2], "RPBE": [2.31, 2.31, -5.9, -1.8, 1.1], "log10_prefactor": 18.5}, {"step": "Cl* + B* → BCl*", "times": "2", "rev-vdW-DF2": [0.56, 1.1, 1.4, 3.4, 4.8], "r²SCAN+rVV10": [0.76, 1.31, -0.9, 1.6, 3.3], "optB88-vdW": [0.51, 1.05, 1.8, 3.8, 5.2], "RPBE": [0.29, 0.99, 2.5, 4.4, 5.6], "bonds_at_the_saddle": "B–Cl 2.44 Å", "log10_prefactor": 13.1}, {"step": "BCl* + Cl* → BCl2*", "times": "2", "rev-vdW-DF2": [1.19, 1.24, -0.5, 1.8, 3.4], "r²SCAN+rVV10": [1.31, 1.37, -1.9, 0.7, 2.4], "optB88-vdW": [1.2, 1.24, -0.5, 1.8, 3.4], "RPBE": [1.31, 1.36, -1.8, 0.8, 2.5], "bonds_at_the_saddle": "Cl–B 2.23 Å", "log10_prefactor": 12.7}, {"step": "BCl2* + Cl* → BCl3*", "times": "2", "rev-vdW-DF2": [0.91, 1.02, 2.1, 4.0, 5.4], "r²SCAN+rVV10": [1.05, 1.16, 0.6, 2.8, 4.3], "optB88-vdW": [0.86, 0.98, 2.6, 4.4, 5.7], "RPBE": [0.81, 0.94, 3.0, 4.8, 6.0], "bonds_at_the_saddle": "Cl–B 2.22 Å", "log10_prefactor": 13.0}, {"step": "BCl3* → BCl3(g)", "times": "2", "rev-vdW-DF2": [2.1, 2.1, -5.0, -1.3, 1.3], "r²SCAN+rVV10": [2.39, 2.39, -8.1, -3.8, -0.9], "optB88-vdW": [2.01, 2.01, -4.1, -0.5, 2.0], "RPBE": [0.9, 0.9, 7.8, 9.3, 10.3], "log10_prefactor": 17.1}, {"step": "W* → W(s)", "reaction_energy_eV": {"rev-vdW-DF2": -1.3, "r²SCAN+rVV10": -1.36, "optB88-vdW": -1.22, "RPBE": -1.2}}]}, {"dose": "B2H6", "sum": "B2H6(g) → 3 H2(g) + 2 B*", "steps": [{"step": "B2H6(g) → 2 BH3*", "rev-vdW-DF2": [-4.27, 0.0, 5.2, 5.1, 5.1], "r²SCAN+rVV10": [-4.78, 0.0, 5.2, 5.1, 5.1], "optB88-vdW": [-3.99, 0.0, 5.2, 5.1, 5.1], "RPBE": [-3.35, 0.0, 5.2, 5.1, 5.1]}, {"step": "BH3* → BH2* + H*", "times": "2", "rev-vdW-DF2": [-0.22, 0.4, 10.1, 10.7, 11.2], "r²SCAN+rVV10": [-0.39, 0.34, 10.6, 11.2, 11.6], "optB88-vdW": [-0.18, 0.41, 9.8, 10.5, 11.0], "RPBE": [-0.26, 0.33, 10.7, 11.3, 11.7], "bonds_at_the_saddle": "B–H 1.72 Å", "log10_prefactor": 14.2}, {"step": "BH2* → BH* + H*", "times": "2", "rev-vdW-DF2": [-0.02, 0.37, 9.6, 10.2, 10.7], "r²SCAN+rVV10": [-0.06, 0.37, 9.6, 10.2, 10.6], "optB88-vdW": [-0.02, 0.38, 9.5, 10.1, 10.5], "RPBE": [-0.06, 0.34, 9.9, 10.5, 10.9], "bonds_at_the_saddle": "B–H 1.79 Å", "log10_prefactor": 13.5}, {"step": "BH* → B* + H*", "times": "2", "rev-vdW-DF2": [0.01, 0.53, 7.6, 8.5, 9.1], "r²SCAN+rVV10": [-0.14, 0.42, 8.7, 9.4, 9.9], "optB88-vdW": [0.07, 0.62, 6.7, 7.7, 8.4], "RPBE": [0.05, 0.58, 7.0, 8.0, 8.7], "bonds_at_the_saddle": "B–H 1.79 Å", "log10_prefactor": 13.1}, {"step": "2 H* → H2*", "times": "3", "rev-vdW-DF2": [1.03, 1.07, 2.5, 4.6, 6.0], "r²SCAN+rVV10": [1.21, 1.23, 0.6, 3.0, 4.8], "optB88-vdW": [1.0, 1.05, 2.8, 4.7, 6.1], "RPBE": [1.01, 1.06, 2.7, 4.7, 6.1], "bonds_at_the_saddle": "H–H 1.05 Å", "log10_prefactor": 14.0}, {"step": "H2* → H2(g)", "times": "3", "rev-vdW-DF2": [0.43, 0.43, 10.3, 11.0, 11.5], "r²SCAN+rVV10": [0.58, 0.58, 8.8, 9.7, 10.4], "optB88-vdW": [0.37, 0.37, 11.0, 11.5, 11.9], "RPBE": [0.25, 0.25, 12.2, 12.6, 12.8], "log10_prefactor": 14.8}]}]}, "competing_reactions": {"fastest_steps_of_each_reactant_and_ligand": {"WOCl4*": [{"step": "WOCl4* → WOCl3* + Cl*", "note": "Its lowest proposed path had no saddle. Any further barrier is the height of a pose on that path over the lowest one.", "rev-vdW-DF2": [-1.22, 0.0, 13.0, 13.1, 13.1], "r²SCAN+rVV10": [-1.28, 0.0, 13.0, 13.1, 13.1], "optB88-vdW": [-1.22, 0.0, 13.0, 13.1, 13.1], "RPBE": [-1.4, 0.0, 13.0, 13.1, 13.1], "log10_prefactor": 13.1}, {"step": "WOCl4* → WCl4* + O*", "values": "as above"}, {"step": "WOCl4* + BH2* → WOCl3* + BH2Cl*", "note": "Its top isn't a converged saddle, but is held where a learned potential's was. In DFT further bonds parted beyond its top.", "rev-vdW-DF2": [-0.4, 0.5, 7.3, 8.2, 8.9], "r²SCAN+rVV10": [-0.3, 0.6, 6.2, 7.3, 8.1], "optB88-vdW": [-0.43, 0.44, 7.9, 8.7, 9.2], "RPBE": [-0.67, 0.16, 10.9, 11.2, 11.4], "log10_prefactor": 12.6}, {"step": "WOCl4* → WOCl4(g)", "rev-vdW-DF2": [4.74, 4.74, -31.9, -23.3, -17.2], "r²SCAN+rVV10": [5.32, 5.32, -38.1, -28.4, -21.6], "optB88-vdW": [4.64, 4.64, -30.9, -22.4, -16.5], "RPBE": [2.7, 2.7, -10.2, -5.4, -2.0], "log10_prefactor": 18.4}], "BH3*": [{"step": "BH3* → BH2* + H*", "values": "as above"}, {"step": "BH3* + Cl* → BH2* + HCl*", "rev-vdW-DF2": [2.15, 2.32, -8.9, -4.7, -1.7], "r²SCAN+rVV10": [2.25, 2.47, -10.5, -5.9, -2.8], "optB88-vdW": [2.13, 2.31, -8.8, -4.6, -1.6], "RPBE": [1.92, 2.1, -6.6, -2.7, 0.0], "bonds_at_the_saddle": "B–H 1.98 Å, H–Cl 1.38 Å", "log10_prefactor": 15.7}, {"step": "BH3* → BH3(g)", "rev-vdW-DF2": [3.16, 3.16, -16.4, -10.6, -6.5], "r²SCAN+rVV10": [3.47, 3.47, -19.7, -13.3, -8.8], "optB88-vdW": [2.96, 2.96, -14.2, -8.8, -5.0], "RPBE": [2.64, 2.64, -10.9, -6.1, -2.7], "log10_prefactor": 17.2}]}, "the_precursor_alone": {"about": "One dose and purge of the precursor on the clean face at 400 °C, in rev-vdW-DF2's simulation.", "gases_given_off_less_taken_up_per_nm2": {"WOCl4(g)": -5.4, "WOCl3(g)": 2.6, "Cl2(g)": 1.2, "WO2Cl2(g)": 0.52, "WCl4(g)": 0.2}, "left_on_each_nm2": {"Cl*": 9.3, "O*": 1.7}, "doubt": "For its gases to leave at 400 °C, the model's crowding has to weaken their binding: WOCl3's by at least 2.3 eV, Cl2's by at least 3.4 eV and WO2Cl2's by at least 1.5 eV. On a real face they may stay, or react in another way.", "one_of_its_routes": "WOCl4(g) → WOCl3(g) + Cl*", "steps": [{"step": "WOCl4(g) → WOCl4*", "values": "as above"}, {"step": "WOCl4* → WOCl3* + Cl*, with no saddle by assumption", "values": "as above"}, {"step": "WOCl3* → WOCl3(g)", "rev-vdW-DF2": [5.07, 5.07, -33.8, -24.6, -18.1], "r²SCAN+rVV10": [5.44, 5.44, -37.8, -27.9, -20.9], "optB88-vdW": [5.01, 5.01, -33.2, -24.1, -17.7], "RPBE": [3.43, 3.43, -16.4, -10.2, -5.9], "log10_prefactor": 20.0}]}, "by_thermodynamics": {"about": "Each reactant's most favourable overall reaction by itself or with the film, whatever its rate, among the calculated solids and this network's gases, by rev-vdW-DF2's free energy at 300 °C.", "WOCl4": "none", "B2H6": {"reaction": "4 W(s) + B2H6(g) → 2 W2B(s) + 3 H2(g)", "electronic energy, and free energy at 200, 300 and 400 °C with each gas at 1 bar, in eV": {"rev-vdW-DF2": [-1.68, -3.09, -3.31, -3.54], "r²SCAN+rVV10": [-1.57, -2.99, -3.21, -3.43], "optB88-vdW": [-1.29, -2.7, -2.92, -3.15], "RPBE": [-1.29, -2.71, -2.93, -3.15]}, "agreement": "The functionals agree on the sign at 300 °C, where they differ by up to 0.39 eV, or 13% of its mean size."}}, "decomposition_in_the_gas": {"method": "Single points in Gaussian bases in our DFT code, on PBE0-D3(BJ) structures, for the single steps that a search with the learned potential OrbMol-v2 found likeliest. Saddles have transition-state theory's rates, and bonds that break without one a ceiling, from rejoining at every collision. The rates are for 10 Pa of the vapour in 100 Pa of N2, and are forward ones alone, so less is lost where the products rejoin. Surfaces, chains and routes of several steps aren't counted, and can be far faster. Against 5 measured rates of silanes' and aluminium alkyls' eliminations at high pressure, the rates were off by a mean factor of 18.1 in ωB97M-V, 19.8 in PBE0-D3(BJ) and 86.0 in r²SCAN-D4. As free-energy barriers, in ωB97M-V, 8 differences between them of over 0.2 eV (0.68 on average) were 29% off, and 100% had the right sign. So ωB97M-V missed our pass mark (tenfold, with differences under 50% off and 85% right in sign). No transition metal's rate was checked, nor the slowing at low pressure. These rates aren't in the simulation.", "WOCl4": {"fastest_at_400_°C": "WOCl4 → WOCl3 + Cl", "log10 of a ceiling on the calculated channels' forward rate per second at 200, 300 and 400 °C": {"ωB97M-V": [-11.9, -7.3, -4.2], "PBE0-D3(BJ)": [-13.7, -8.6, -5.3], "r²SCAN-D4": [-15.8, -10.2, -6.5], "ωB97M(2)": [-13.5, -8.5, -5.1], "CCSD(T)": [-12.6, -7.8, -4.6]}}, "B2H6": {"fastest_at_400_°C": "BH3 → BH + H2", "doubts": ["These are the rates of the route through single BH3 alone, and neither the vapour's rate nor a ceiling on it: at 300 °C it's mostly oligomers, which may decompose far faster by themselves.", "The splitting of B2H6 isn't counted as decomposition. In ωB97M-V, under 0.1% of the formula units in 10 Pa are single BH3 at 100 °C, and 12.3% at 400 °C. The total lacks their reactions with each other, and the oligomers' own channels."], "log10 of the calculated channels' forward rate per second at 200, 300 and 400 °C": {"ωB97M-V": [-31.9, -23.5, -17.6], "PBE0-D3(BJ)": [-34.6, -25.7, -19.4], "r²SCAN-D4": [-33.9, -25.1, -19.0], "ωB97M(2)": [-32.9, -24.3, -18.2], "CCSD(T)": [-30.6, -22.4, -16.6]}}}}, "simulated_growth": {"about": "Simulated every 25 °C. Growth is the metal's atoms a nm² in the last cycle, and counts from 0.15. It's unlimited, as in chemical vapour deposition, if it's over 30 or if a dose of the precursor by itself still deposits over a quarter as much after 200 to 1,900 s of it, on the shared steps, which lack any traps or routes that this cycle's add. That deposit may then still be changing, by tenfold or more. What one reactant deposits otherwise is named at about that share, and etching is a net loss of the metal. Such rates assume an endless supply of gas. Self-limited growth needn't be saturated, since the cycle may clear the residues that stop a reactant by itself. A window is where growth is self-limited, the metal's share of the deposit is within 9 at.% of the film's, the precursor doesn't go on depositing with its residues, and no foreign solid is named. One is named only if it's favoured at the end of every dose (in unlimited growth, of the precursor's), among the elements and the incomplete set of compounds, nearly all binary, that were calculated. The face also has to hold over one atom a nm² of each of its foreign elements, even if only in whole ligands, so a solid may be favoured within a window too. Of several, the one that gains most for each of its atoms is named, though another may be more stable. All four functionals put every checked deposition from a halide, a carbonyl or RuO4 too far uphill, by about half of its enthalpy's mean size, so a lack of growth, or etching, may be false even where they agree.", "doubt": "WCl4 or WO2Cl2 or WOCl3 leaves as fast as its vapour pressure in the model allows at 125 to 175 °C in rev-vdW-DF2; 75 to 100 °C in r²SCAN+rVV10; 75 to 100 and 150 to 200 °C in optB88-vdW. That rate is an upper bound, and the pressure can be several powers of ten off, so any etching, onset or end of growth there is unsure. Whether rev-vdW-DF2 has a window rests on which adsorbates are assumed to crowd each other.", "rev-vdW-DF2": {"outcomes": {"50 °C": "no growth of W, with solid WB favoured", "75 to 100 °C": "self-limited growth, with solid WB favoured", "125 to 650 °C": "self-limited growth"}, "°C": [100, 150, 200, 250, 300, 350, 400], "W in a cycle": [2.9, 5.2, 3.7, 5.8, 9.6, 12, 12], "W from the precursor alone": [0.021, 0, 0, 0, 0, 0, 0], "earlier_cycles_that_did_grow_where_the_last_doesn't,_if_ten_or_more": {"50 °C": 11}, "at_50_°C_where_the_cycles_give_no_growth": {"left_on_each_nm2": {"BCl2*": 14, "H*": 13, "BCl*": 9.6, "WCl3*": 1.4}, "most_limiting_step": "BCl2* + Cl* → BCl3*, in the dose and purge of B2H6. Its barrier on the bare face is 1.02 eV. Made ten times faster both ways, it raises the growth a few cycles later from 0.062 to 0.16, the most of 11 tried that pile up no residue. Over the last 20 of 200 more cycles the mean growth is 0.18 with that haste, and 0.062 without."}}, "r²SCAN+rVV10": {"outcomes": {"50 °C": "no growth of W, with solid B6O favoured", "125 to 400 °C": "no growth of W, with solid B6O favoured", "425 to 575 °C": "self-limited growth", "600 to 650 °C": "no growth of W, with solid B favoured"}, "°C": [100, 150, 200, 250, 300, 350, 400], "W in a cycle": [0, 0, 0, 0, 0, 0, 0], "W from the precursor alone": [0, 0, 0, 0, 0, 0, 0], "earlier_cycles_that_did_grow_where_the_last_doesn't,_if_ten_or_more": {"75 °C": 17}, "at_400_°C_where_the_cycles_give_no_growth": {"left_on_each_nm2": {"B*": 25, "O*": 14}}}, "optB88-vdW": {"outcomes": {"50 °C": "no growth of W, with solid B6O favoured", "75 °C": "self-limited growth, with solid B2O3 favoured", "100 to 650 °C": "self-limited growth"}, "°C": [100, 150, 200, 250, 300, 350, 400], "W in a cycle": [1.8, 9.3, 9.4, 8.7, 8.9, 11, 12], "W from the precursor alone": [0.02, 0, 0, 0, 0, 0, 0], "at_50_°C_where_the_cycles_give_no_growth": {"left_on_each_nm2": {"BCl*": 24, "H*": 12, "O*": 8.2, "WOCl3*": 1.0}, "most_limiting_step": "The face is still slowly filling with O, of which the doses remove less than they bring."}}, "RPBE": {"outcomes": {"50 °C": "no growth of W, with solid WB favoured", "75 to 225 °C": "no growth of W", "250 to 500 °C": "self-limited growth", "525 to 650 °C": "etching"}, "°C": [100, 150, 200, 250, 300, 350, 400], "W in a cycle": [0, 0, 0, 0.32, 3.5, 6.5, 8.3], "W from the precursor alone": [0, 0, 0, 0, 0, -0.009, -0.38], "at_225_°C_where_the_cycles_give_no_growth": {"left_on_each_nm2": {"B*": 24, "Cl*": 4.3, "O*": 1.4, "BCl*": 0.051}, "most_limiting_step": "WCl* → W* + Cl*, in the dose and purge of WOCl4. Its barrier on the bare face is 0.77 eV. Made ten times faster both ways, it raises the growth a few cycles later from 0.037 to 0.31, the most of 23 tried that pile up no residue. Over the last 20 of 200 more cycles the mean growth is 0.31 with that haste, and 0.037 without. It makes a bare adatom, which real growth may not need."}}, "rev-vdW-DF2, if every adsorbate crowds every other": {"50 to 200 °C": "no growth of W, with solid WB favoured", "225 to 275 °C": "no growth of W, with solid WB2 favoured", "300 to 325 °C": "no growth of W, with solid WB4 favoured", "350 to 475 °C": "no growth of W, with solid B2O3 favoured", "500 °C": "no growth of W, with solid WB4 favoured", "525 °C": "self-limited growth", "550 to 625 °C": "no growth of W, with solid WB4 favoured", "650 °C": "no growth of W, with solid WB2 favoured"}, "rev-vdW-DF2, if a metal atom can join or leave the film with one halogen, as at a kink": {"50 °C": "no growth of W, with solid WB favoured", "75 °C": "self-limited growth, with solid WB favoured", "100 to 650 °C": "self-limited growth"}}, "one_simulated_cycle": {"about": "Cycle 4 of rev-vdW-DF2's simulation at 275 °C, on each nm². Only the largest amounts are given.", "doses": [{"dose": "WOCl4", "gases_given_off_less_taken_up": {"WOCl4(g)": -47, "BCl3(g)": 23, "WO2Cl2(g)": 16, "WOCl3(g)": 15, "WCl4(g)": 8.3, "Cl2(g)": 0.0083, "HCl(g)": 0.0076}, "left_after_its_purge": {"Cl*": 10, "BCl3*": 1.5, "O*": 0.48}}, {"dose": "B2H6", "gases_given_off_less_taken_up": {"H2(g)": 40, "B2H6(g)": -11, "BH3(g)": -4.2, "BCl3(g)": 2.7, "BHCl2(g)": 0.84, "BH2Cl(g)": 0.0055}, "left_after_its_purge": {"B*": 25, "Cl*": 5.0, "O*": 0.48}}]}, "simulated_window_up_to_400_°C": {"rev-vdW-DF2": "125 to 400 °C", "r²SCAN+rVV10": "none", "optB88-vdW": "100 to 400 °C", "RPBE": "250 to 400 °C", "agreement": "The functionals disagree on whether there is one.", "rev-vdW-DF2, if every adsorbate crowds every other": "none", "rev-vdW-DF2, if a metal atom can join or leave the film with one halogen, as at a kink": "100 to 400 °C", "caveat": "Within rev-vdW-DF2's window, a long dose of the precursor by itself favours solid WCl3. It might go on decomposing on that solid, which the model can't show, so a real window may end far lower.", "solids_within_a_cycle": "At 275 °C rev-vdW-DF2 favours solid WCl3 after WOCl4, by 0.14 eV an atom; and B after B2H6, by 2.01 eV an atom. The model keeps such atoms on top, for another dose to remove, so a real film may be less pure, or that solid.", "self-limited growth, without the window's other conditions": {"rev-vdW-DF2": "75 to 400 °C", "r²SCAN+rVV10": "none", "optB88-vdW": "75 to 400 °C", "RPBE": "250 to 400 °C"}}}